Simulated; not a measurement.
{"formula": "La2Bi2O7", "space_group": "Fd-3m", "property": "phonon spectrum", "method": {"name": "harmonic phonons by finite displacements in r²SCAN", "program": "Our DFT code for the forces and phonopy 4.13 for the interpolation, with our own scripts for the force constants and sums", "known_error": "In our tests of r²SCAN, 11 of 136 crystals with a measured structure had an imaginary mode, and in 7 crystals whose lowest mode was at 20i to 73i cm⁻¹, VASP's lay within 9 cm⁻¹ of it."}, "notes": ["The force constants are from frozen waves at 3 distinct wavevectors, on a superlattice that is at least 15 Å across.", "The electrons are smeared by 0.15 eV, which weakens any anomaly that comes from the Fermi surface.", "The zone's boundary is listed only where a wave doubles the cell.", "In a metal an imaginary mode can depend on the functional: in our test on a compound without moments, one of about 70i cm⁻¹ in r²SCAN was a real 75 in PBEsol.", "The k-points can move a metal's low modes far: in our tests a denser mesh raised one by half in one metal, and made a large imaginary one real in another.", "The dispersion's lines are in the reciprocal axes of the conventional cell, and run from Γ up to the wave that doubles the primitive cell. A point with * is interpolated, which is least sure for the lowest branches, and can make a real mode imaginary.", "A negative frequency is an imaginary one.", "The vibrations are calculated without spin–orbit coupling, which can shift them with such heavy atoms."], "caution": "Some of these results are doubtful; see the notes after them.", "structure": {"origin_choice": 2, "cell": {"a": 11.169}, "sites": [["La", "16c", 0, 0, 0], ["Bi", "16d", 0.5, 0.5, 0.5], ["O", "8a", 0.125, 0.125, 0.125], ["O", "48f", 0.409, 0.125, 0.125]], "relaxed_in": "r²SCAN", "starting_structure": "a calculated one from the Materials Project"}, "values": {"has_imaginary_modes": true, "most_imaginary_frequency_cm-1": -402, "most_imaginary_at": "L", "highest_frequency_cm-1": 479, "optical_frequencies_at_gamma_cm-1": [-396, -396, -396, 36, 36, 36, 70, 70, 70, 78, 78, 95, 95, 95, 104, 104, 104, 106, 106, 119, 124, 124, 124, 147, 147, 147, 171, 204, 204, 204, 220, 220, 235, 235, 235, 245, 245, 245, 255, 255, 263, 306, 306, 306, 308, 308, 308, 353, 353, 353, 365, 365, 365, 403, 447, 447, 447, 449, 449, 449, 479, 479, 479], "frequencies_at_zone_boundary_cm-1": {"L": [-402, -402, -337, -230, 43, 54, 54, 61, 61, 75, 78, 78, 85, 85, 86, 86, 88, 103, 106, 106, 107, 107, 115, 118, 135, 135, 144, 150, 150, 157, 177, 201, 204, 204, 214, 214, 225, 229, 229, 238, 246, 246, 253, 253, 285, 285, 305, 312, 312, 314, 339, 339, 343, 365, 365, 385, 433, 436, 436, 444, 449, 454, 454, 460, 460, 479], "X": [-400, -400, -306, -306, -53, -53, 68, 68, 77, 77, 77, 77, 78, 78, 92, 92, 99, 99, 108, 108, 116, 116, 127, 127, 133, 133, 139, 139, 145, 145, 193, 193, 205, 205, 211, 211, 224, 224, 239, 239, 250, 250, 253, 253, 285, 285, 311, 311, 314, 314, 330, 330, 356, 356, 380, 380, 433, 433, 441, 441, 442, 442, 454, 454, 473, 473]}, "dispersion_cm-1": {"(ζ, 0, 0)": {"ζ = 0": [-396, -396, -396, 0, 0, 0, 36, 36, 36, 70, 70, 70, 77, 77, 95, 95, 95, 104, 104, 104, 106, 106, 119, 124, 124, 124, 147, 147, 147, 171, 204, 204, 204, 220, 220, 235, 235, 235, 245, 245, 245, 255, 255, 263, 306, 306, 306, 308, 308, 308, 353, 353, 353, 365, 365, 365, 403, 447, 447, 447, 449, 449, 449, 479, 479, 479], "ζ = 1/2*": [-398, -398, -381, -75, -22, -22, 42, 42, 72, 73, 77, 77, 78, 82, 89, 90, 90, 100, 100, 104, 113, 113, 123, 123, 123, 127, 138, 138, 142, 162, 164, 207, 207, 207, 209, 225, 233, 242, 242, 242, 244, 244, 247, 252, 293, 293, 308, 308, 310, 312, 341, 341, 347, 360, 374, 374, 427, 436, 441, 441, 449, 454, 454, 461, 477, 477], "ζ = 1": [-400, -400, -306, -306, -53, -53, 68, 68, 77, 77, 77, 77, 78, 78, 92, 92, 99, 99, 108, 108, 116, 116, 127, 127, 133, 133, 139, 139, 145, 145, 193, 193, 205, 205, 211, 211, 224, 224, 239, 239, 250, 250, 253, 253, 285, 285, 311, 311, 314, 314, 330, 330, 356, 356, 380, 380, 433, 433, 441, 441, 442, 442, 454, 454, 473, 473]}, "(ζ, ζ, 0)": {"ζ = 0": [-396, -396, -396, 0, 0, 0, 36, 36, 36, 70, 70, 70, 77, 77, 95, 95, 95, 104, 104, 104, 106, 106, 119, 124, 124, 124, 147, 147, 147, 171, 204, 204, 204, 220, 220, 235, 235, 235, 245, 245, 245, 255, 255, 263, 306, 306, 306, 308, 308, 308, 353, 353, 353, 365, 365, 365, 403, 447, 447, 447, 449, 449, 449, 479, 479, 479], "ζ = 1/2*": [-402, -388, -362, -206, -22, 46, 50, 68, 75, 77, 77, 80, 81, 84, 87, 88, 93, 93, 94, 104, 105, 107, 116, 127, 128, 134, 136, 141, 148, 159, 172, 206, 208, 210, 213, 215, 222, 228, 237, 244, 247, 249, 249, 252, 287, 288, 307, 308, 311, 313, 325, 343, 357, 361, 369, 377, 427, 438, 442, 444, 446, 452, 453, 461, 470, 473], "ζ = 1": [-400, -400, -306, -306, -53, -53, 68, 68, 77, 77, 77, 77, 78, 78, 92, 92, 99, 99, 108, 108, 116, 116, 127, 127, 133, 133, 139, 139, 145, 145, 193, 193, 205, 205, 211, 211, 224, 224, 239, 239, 250, 250, 253, 253, 285, 285, 311, 311, 314, 314, 330, 330, 356, 356, 380, 380, 433, 433, 441, 441, 442, 442, 454, 454, 473, 473]}, "(ζ, ζ, ζ)": {"ζ = 0": [-396, -396, -396, 0, 0, 0, 36, 36, 36, 70, 70, 70, 77, 77, 95, 95, 95, 104, 104, 104, 106, 106, 119, 124, 124, 124, 147, 147, 147, 171, 204, 204, 204, 220, 220, 235, 235, 235, 245, 245, 245, 255, 255, 263, 306, 306, 306, 308, 308, 308, 353, 353, 353, 365, 365, 365, 403, 447, 447, 447, 449, 449, 449, 479, 479, 479], "ζ = 1/4*": [-399, -399, -380, 33, 33, 39, 45, 45, 51, 66, 72, 75, 75, 80, 80, 91, 94, 94, 102, 102, 107, 117, 117, 121, 121, 131, 141, 141, 145, 166, 170, 202, 209, 209, 215, 215, 237, 243, 243, 245, 245, 246, 248, 248, 295, 295, 305, 309, 309, 311, 346, 346, 346, 365, 365, 371, 424, 439, 439, 448, 448, 453, 453, 471, 471, 479], "ζ = 1/2": [-402, -402, -337, -230, 43, 54, 54, 61, 61, 75, 78, 78, 85, 85, 86, 86, 88, 103, 106, 106, 107, 107, 115, 118, 135, 135, 144, 150, 150, 157, 177, 201, 204, 204, 214, 214, 225, 229, 229, 238, 246, 246, 253, 253, 285, 285, 305, 312, 312, 314, 339, 339, 343, 365, 365, 385, 433, 436, 436, 444, 449, 454, 454, 460, 460, 479]}}, "density_of_states": {"bin_width_cm-1": 25, "percent_of_modes": [1, 2, 4, 14, 7, 8, 2, 1, 9, 8, 3, 3, 7, 3, 5, 1, 0, 8, 6, 1], "percent_imaginary": 7.2}, "mean_frequency_cm-1": null, "zero_point_energy_meV_per_atom": null, "vibrational_entropy_J_per_K_mol_atoms": null, "isochoric_heat_capacity_J_per_K_mol_atoms": null}, "ground_state": {"method": "r²SCAN", "program": "our DFT code", "energy_above_hull_meV_per_atom": 59, "magnetic_order": "none"}, "notes_on_the_results": {"notes": ["The imaginary modes weren't calculated again with more k-points, although too few can make one where the bands are steep.", "There are imaginary modes at 3 of the 3 wavevectors that were calculated. The lowest calculated mode is 402i cm⁻¹ at L. It has 96% of its kinetic energy on O. O moves furthest. So the crystal, as calculated, would distort at 0 K.", "The sums over the modes don't count as values, since they need every mode to be real. With every imaginary mode, which is 7.2% of all, taken as a real one of the same size, the sums over the zone give a mean frequency of 235 cm⁻¹, a zero-point energy of 43.6 meV per atom, and at 298 K an entropy of 28.9 and a heat capacity of 21.9 J/(K·mol of atoms). The lowest gap in the spectrum runs from 263 to 283 cm⁻¹.", "It's calculated as a metal, without LO–TO splitting, so if the real crystal has a gap, the top of each band of modes may be too low.", "The remaining notes are on the crystal's structure and ground state.", "Learned potentials relaxed some other structures of this formula and put them higher, and DFT didn't calculate them, so one may still be lower.", "By the formula's charges, its Bi has a partly filled s shell, so in the real crystal those ions may split into two valences and open a gap. In our tests BaBiO₃, SrBiO₃ and BiO₂ were metals with one Bi site, but had gaps in lower forms with two."]}, "run_times": {"this_property": ["Our DFT code, r²SCAN single point, 20 runs: from 24 s (22 atoms, 8×8×8 k-mesh) to 11 min (44 atoms, 256 k-points) on 16 vCPUs (Intel Xeon), summing to 2.2 h.", "phonopy, phonon spectrum and thermal properties from given force constants (22 atoms): 2 s on 4 vCPUs (AMD EPYC).", "phonopy, phonon density of states from given force constants (22 atoms): 2 s on 4 vCPUs (AMD EPYC).", "phonopy, phonon dispersion from given force constants (22 atoms): 2 s on 4 vCPUs (AMD EPYC).", "Together these used 35 vCPU-hours."]}}